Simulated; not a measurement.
{"formula": "CsKSe", "space_group": "Pnma", "property": "orbital make-up of the electronic states", "method": {"name": "r²SCAN+rVV10, with Löwdin's projections of the states", "program": "our DFT code", "known_error": "In our tests on 61 crystals, our DFT code and VASP agreed within 0.05 eV on a centre and 1 point on a share nine times in ten, but another choice of orbitals often changes a share by 10 to 60% of itself, and typically moves a centre by 0.1 eV, or by 0.3 for an early metal's d and 0.7 for a metal's p."}, "notes": ["Our DFT code projects the states on free atoms' orbitals, made orthogonal by Löwdin's method, and our own script averages over energy, so counts and shares are approximate.", "A shell's centre is the mean energy of the middle 80% of its filled states, over all its element's atoms, and its marks are the means around their 10% and 90% points. Its count includes its share of the bonds, so a formally empty shell has one too.", "Energies are from the valence-band top, and states are counted down to −17 eV. A shell may have gaps between its marks, so its centre is a mean and needn't be a level. Weight in a distant band can pull a mark far out, and the centre too.", "The shares of the highest filled and the lowest empty state are means over any states that are degenerate with them. Those within 0.3 eV can differ, since a flatter band nearby can outweigh that state.", "The empty d shell of Cs isn't projected on, so the other atoms' shares take in part of that weight.", "These states are calculated without spin–orbit coupling, which would split Cs 5p and Se 4p.", "The remaining notes are on the crystal's structure and ground state.", "The gap in r²SCAN+rVV10 is typically 20 to 30% too narrow, by our tests."], "caution": "Some of these results are doubtful; see the notes after them.", "values": {"filled_shells": {"Cs 5p": {"electrons_per_atom": 5.9, "centre_eV": -8.36, "lower_mark_eV": -8.6, "upper_mark_eV": -8.2}, "K 3p": {"electrons_per_atom": 6.0, "centre_eV": -13.4, "lower_mark_eV": -13.5, "upper_mark_eV": -13.3}, "Se 4p": {"electrons_per_atom": 5.4, "centre_eV": -0.33, "lower_mark_eV": -0.7, "upper_mark_eV": -0.1}}, "shares_within_0.3_eV_of_the_valence_band_top_percent": {"Se 4p": 94, "the rest": 6}, "shares_within_0.3_eV_of_the_conduction_band_bottom_percent": {"Se 4p": 4, "the rest": 96}, "shares_of_the_highest_filled_state_percent": {"Se 4p": 96, "the rest": 4}, "shares_of_the_lowest_empty_state_percent": {"the rest": 100}}, "structure": {"cell": {"a": 8.775, "b": 5.34, "c": 9.617}, "sites": [["Cs", "4c", 0.0139, 0.25, 0.1858], ["K", "4c", 0.1499, 0.25, 0.5781], ["Se", "4c", 0.2768, 0.25, 0.8968]], "relaxed_in": "r²SCAN+rVV10", "starting_structure": "a calculated one from the Open Quantum Materials Database"}, "ground_state": {"method": "r²SCAN+rVV10", "program": "our DFT code", "energy_above_hull_meV_per_atom": 0, "magnetic_order": "none"}, "notes_on_the_results": {"notes": ["The highest energy at which Cs 5p holds most of the states is −8.14 eV, and the next band begins 7.25 eV above that. The highest energy at which K 3p holds most of the states is −13.29 eV, and the next band begins 2.70 eV above that.", "The rest of the states lies in shells that aren't named, such as most elements' outer s, or in no orbital, as between the atoms. At the conduction-band bottom it is so large that the named shells are a poor description. Most metals' empty p shells aren't projected on, so their neighbours' counts and shares take in part of that weight."]}, "run_times": {"this_property": ["Our DFT code, r²SCAN+rVV10 single point with density of states (12 atoms, 45 k-points, 462-point k-mesh for the density of states): 22 s on 16 vCPUs (AMD EPYC)."]}}